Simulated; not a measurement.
{"formula": "Ag2HgSnSe4", "space_group": "Pmn2_1", "property": "surface energy and work function", "of": {"face": "(0 1 0)", "termination": "2 Se, with 2 Ag at 0.17 Å beneath it as cut"}, "method": {"name": "r²SCAN+rVV10 on a slab", "program": "dft", "known_error": "In our r²SCAN tests, work functions were 0.2 eV too low on average and up to 0.7 (37 faces of 16 crystals), and five elements' mean surface energies within 21% of measurement; compounds' are untested."}, "notes": ["The surface stress is rough: in our test on one face of a metal, it went from 0.8 to 1.9 N/m with the mesh and the thickness.", "The cut breaks 6.7 Ag–Se (2.67 Å) bonds per nm², for the two new faces together.", "The slab is bare and stoichiometric. A learned potential (PET-OMat) chose its cut and starting positions, from which r²SCAN+rVV10 relaxed it. A reconstruction may have been missed, and no other thickness was tried.", "The values leave out spin–orbit coupling.", "The remaining notes are on the crystal's structure and ground state.", "r²SCAN+rVV10 puts Cu's and Ag's filled d levels too high, so such a compound's gap is typically 0.6 to 1.1 eV too narrow, and can close."], "caution": "Some of these results are doubtful; see the notes after them.", "values": {"surface_energy_J_per_m2": 0.25, "work_function_eV": null, "tensile_surface_stress_averaged_over_directions_N_per_m": 0.3, "outer_atoms_move_out_from_slab_middle_A": {"Se": 0.13}}, "structure": {"cell": {"a": 8.386, "b": 7.45, "c": 7.073}, "sites": [["Ag", "4b", 0.2438, 0.1794, 0], ["Hg", "2a", 0, 0.3518, 0.4695], ["Sn", "2a", 0, 0.6678, 0.9791], ["Se", "2a", 0, 0.3489, 0.8529], ["Se", "2a", 0, 0.6828, 0.3408], ["Se", "4b", 0.2554, 0.1562, 0.3665]], "relaxed_in": "r²SCAN+rVV10", "starting_structure": "a measured one from the Crystallography Open Database", "slab": {"atoms": 32, "thickness_A": 14.9, "surface_cell": {"a": 7.07, "b": 8.39, "gamma": 90.0}}}, "ground_state": {"method": "r²SCAN+rVV10", "program": "dft", "energy_above_hull_meV_per_atom": 14, "magnetic_order": "none"}, "notes_on_the_results": {"notes": ["The crystal has next to no gap, but the slab has one of 0.47 eV, and its Fermi level is taken at the middle of that. So its levels are unreliable, and aren't given as values.", "The atoms of so soft a crystal can stay where the learned potential left them, with forces under the limit, so the outer atoms' moves are unsure."]}, "run_times": {"this_property": ["The learned potential PET-OMat, first guess at the structure, which DFT may not use (16 atoms): 11 s on 4 vCPUs (AMD EPYC).", "The learned potential PET-OMat, screening and relaxations of candidate slabs, 3 runs (at most 112 atoms): from 45 s (1 face) to 5.8 min (14 faces) on 16 vCPUs (AMD EPYC), summing to 7.6 min.", "r²SCAN+rVV10 relaxation in a fixed cell, 4 runs (32 atoms, cell with vacuum): from 81 s (30 k-points, 5 steps) to 2.5 min (30 k-points, 9 steps) on 16 vCPUs, summing to 7.7 min.", "r²SCAN+rVV10 single point, 7 runs: from 58 s (16 atoms, 504 k-points) to 1.7 min (32 atoms, 64 k-points, cell with vacuum) on 16 vCPUs (AMD EPYC), summing to 9.1 min.", "r²SCAN+rVV10 single point with band energies, 4 runs (32 atoms, cell with vacuum): from 77 s (56 k-points, bands at 16 k-points) to 3.7 min (64 k-points, bands at 16 k-points) on 16 vCPUs, summing to 9.5 min.", "Together these used 9.0 vCPU-hours.", "These runs were for 4 cuts of its faces together."]}}